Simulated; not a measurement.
{"formula": "Au6InSb", "space_group": "P4/mmm", "property": "band gap", "method": {"name": "HSE06, without phonons or spin–orbit coupling, but for the values that name the coupling", "program": "dft", "known_error": "In our tests HSE06 closed several narrow gaps, of up to 0.3 eV, and an optical one of 0.75 eV. A zero can also be false where the real crystal has a lower symmetry."}, "caution": "The crystal's structure or ground state is in some doubt; see the notes after the results.", "structure": {"cell": {"a": 4.175, "c": 8.712}, "sites": [["Au", "1a", 0, 0, 0], ["Au", "1b", 0, 0, 0.5], ["Au", "4i", 0, 0.5, 0.24], ["In", "1c", 0.5, 0.5, 0], ["Sb", "1d", 0.5, 0.5, 0.5]], "relaxed_in": "r²SCAN", "starting_structure": "a calculated one from the Alexandria database"}, "values": {"band_gap_eV": 0.0, "band_gap_with_spin_orbit_eV": 0.0}, "ground_state": {"method": "r²SCAN", "program": "dft", "energy_above_hull_meV_per_atom": 86, "band_gap_eV": 0.0, "band_gap_with_spin_orbit_eV": 0.0, "magnetic_order": "none"}, "notes_on_the_results": {"notes": ["When HSE06 is made self-consistent with spin–orbit coupling, there is still no gap.", "The remaining notes are on the crystal's structure and ground state.", "Another structure of this formula, one from Alexandria in space group I4/mmm, lies 27 meV per atom below the crystal."]}, "run_times": {"this_property": ["HSE06 single point with band energies (8 atoms, 147 k-points, bands at 8 k-points): 42 s on 16 vCPUs (Intel Xeon).", "r²SCAN+SOC single point with band energies (8 atoms, 192 k-points, with a search for the band edges over many further k-points): 32 s on 16 vCPUs (Intel Xeon).", "HSE06+SOC single point with band energies (8 atoms, 147 k-points, bands at 3 k-points): 92 s on 32 vCPUs (AMD EPYC).", "Together these used 69 vCPU-minutes."]}}